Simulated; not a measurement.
{"formula": "Ba2Zn2Sb2O", "space_group": "P6_3/mmc", "property": "lattice thermal conductivity", "of": {"temperature_K": 600}, "method": {"name": "the phonons' Boltzmann equation with three-phonon, four-phonon and isotope scattering, and wave-like tunnelling between branches, on forces from r²SCAN+rVV10", "program": "The DFT code, phono3py 4.13 and FourPhonon 1.3, with our own scripts for the force constants", "known_error": "In our test of r²SCAN near 300 K on 7 crystals with such strongly damped phonons, it was typically a factor of 1.4 from the measured value, and mostly too low."}, "notes": ["The crystal is taken as perfectly ordered, and any mixing of its elements on one kind of site, as in a solid solution, would usually lower the conductivity, and greatly if their masses differ widely.", "The conductivity is a mean over directions, for the perfect lattice as it is at 0 K, whether or not that survives to this temperature.", "The force constants were fitted to the forces in 56 randomly displaced supercells, with Born charges found by perturbation theory with r²SCAN.", "The strongest bonds set the cubic forces' share, which says little of a loosely held atom.", "The carriers' medians are weighted by the heat that each mode carries, and that of the free path needn't be the product of the other two. These medians follow whichever modes still carry the heat, so more scattering can raise them.", "Branches are counted from the lowest at each wavevector.", "The phonons' mesh has 507 wavevectors, and a listed mode's share of the heat is that of all its equivalent wavevectors together. The modes nearest Γ also stand for the longer waves that the mesh misses, so their shares, and those of the lowest frequencies, depend on the mesh.", "Tunnelling between branches is in the conductivity, and is left out of the shares of the heat and of the medians.", "An element's sites are numbered in the order in which the structure lists them.", "Wavevectors q are in the reciprocal axes of the conventional cell.", "The values leave out spin–orbit coupling.", "The remaining notes are on the crystal's structure and ground state.", "The gap of an oxide of Zn, Cd, In or tetravalent Sn in r²SCAN+rVV10 is often half the real one.", "With spin–orbit coupling a gap in r²SCAN+rVV10 is usually too narrow, so it needn't be nearer the real one than the gap without."], "caution": "Some of these results are doubtful; see the notes after them.", "values": {"conductivity_W_per_m_K": 1.7, "conductivity_by_axis_W_per_m_K": {"a": 1.8, "b": 1.8, "c": 1.4}, "isotopically_pure_conductivity_W_per_m_K": 1.7, "conductivity_in_100_nm_grains_W_per_m_K": 1.4, "conductivity_by_axis_within_one_100_nm_grain_W_per_m_K": {"a": 1.5, "b": 1.5, "c": 1.1}, "frequency_below_which_heat_is_carried_in_100_nm_grains_cm-1": {"50%": 57, "90%": 115}, "percent_of_heat_by_the_lowest_three_branches_in_100_nm_grains": 40, "lattice_thermal_diffusivity_mm2_per_s": 1.1, "isochoric_heat_capacity_MJ_per_m3_K": 1.57, "heat_carriers": {"median_free_path_nm": 10, "median_speed_km_per_s": 1.9, "median_lifetime_ps": 5.6, "percent_of_heat_capacity_that_carries_half_the_heat": 2.3}, "frequency_below_which_heat_is_carried_cm-1": {"50%": 50, "90%": 109}, "percent_of_heat_by_frequency_cm-1": {"0 to 20": 13, "20 to 40": 28, "40 to 60": 21, "60 to 80": 19, "80 to 100": 6, "100 to 120": 6, "120 to 140": 3, "over 140": 4}, "percent_of_heat_by_branch": {"1": 17, "2": 12, "3": 18, "4": 5, "5": 9, "6": 4, "7 to 42": 34}, "modes_that_carry_the_most_heat": [{"branch": 3, "at": "q = (1/13, 0, 0)", "equivalent_wavevectors": 6, "frequency_cm-1": 26, "speed_km_per_s": 3.9, "lifetime_ps": 23, "percent_of_heat": 6.0}, {"branch": 1, "at": "q = (1/13, 0, 1/3)", "equivalent_wavevectors": 12, "frequency_cm-1": 19, "speed_km_per_s": 2.1, "lifetime_ps": 38, "percent_of_heat": 4.9}, {"branch": 3, "at": "q = (0, 0, 1/3)", "equivalent_wavevectors": 2, "frequency_cm-1": 20, "speed_km_per_s": 3.6, "lifetime_ps": 53, "percent_of_heat": 3.9}, {"branch": 5, "at": "q = (1/13, 0, 1/3)", "equivalent_wavevectors": 12, "frequency_cm-1": 34, "speed_km_per_s": 3.8, "lifetime_ps": 8.7, "percent_of_heat": 3.5}, {"branch": 1, "at": "q = (1/13, 0, 0)", "equivalent_wavevectors": 6, "frequency_cm-1": 14, "speed_km_per_s": 2.1, "lifetime_ps": 47, "percent_of_heat": 3.4}, {"branch": 2, "at": "q = (1/13, 0, 1/3)", "equivalent_wavevectors": 12, "frequency_cm-1": 20, "speed_km_per_s": 2.3, "lifetime_ps": 17, "percent_of_heat": 2.5}, {"branch": 9, "at": "q = (2/13, 1/13, 1/3)", "equivalent_wavevectors": 24, "frequency_cm-1": 73, "speed_km_per_s": 2.9, "lifetime_ps": 4.7, "percent_of_heat": 1.7}, {"branch": 3, "at": "q = (1/13, 0, 1/3)", "equivalent_wavevectors": 12, "frequency_cm-1": 29, "speed_km_per_s": 2.1, "lifetime_ps": 16, "percent_of_heat": 1.4}], "heat_capacity_weighted_anharmonic_linewidth_percent_of_frequency": 4.1, "that_linewidth_without_four_phonon_scattering_percent": 2.3, "cubic_forces_at_classical_thermal_displacements_percent_of_harmonic": 30, "four_phonon_percent_of_heat_carrying_phonons_scattering": 13, "tunnelling_percent_of_conductivity": 12}, "structure": {"cell": {"a": 4.578, "c": 20.086}, "sites": [["Ba", "2a", 0, 0, 0], ["Ba", "2b", 0, 0, 0.25], ["Zn", "4f", "1/3", "2/3", 0.1493], ["Sb", "4f", "1/3", "2/3", 0.6134], ["O", "2c", "1/3", "2/3", 0.25]], "relaxed_in": "r²SCAN+rVV10", "starting_structure": "a calculated one from the Open Quantum Materials Database"}, "ground_state": {"method": "r²SCAN+rVV10", "program": "dft", "energy_above_hull_meV_per_atom": 0, "magnetic_order": "none"}, "notes_on_the_results": {"notes": ["The conductivity would be 16% higher without four-phonon scattering, and 2% lower in the relaxation-time approximation.", "Our own correction for the longest sound waves, which phono3py's mesh samples poorly, gives 9% of the conductivity.", "The grains' walls are taken to scatter every phonon. The conductivity in grains includes 0.20 W/(m K) of tunnelling, which was calculated again with the walls' scattering added to the modes' widths. The values by axis within one grain include tunnelling.", "Tunnelling isn't calculated again for the mean values without four-phonon scattering and with one isotope of each element, but is held at 0.20 W/(m K).", "By the fitted force constants, the lowest optical mode at Γ is 37 cm⁻¹, moving the atoms mostly perpendicular to c, with 38% of its kinetic energy on Ba (38% on Ba2), 32% on Sb and 27% on Zn; and the lowest mode of the waves that double the cell, at A, is 21 cm⁻¹, moving the atoms mostly perpendicular to c, with 42% of its kinetic energy on Ba (22% on Ba2 and 19% on Ba1), 36% on Sb and 20% on Zn. Under 40 cm⁻¹ the fit can be off by tens of cm⁻¹, and can hide a weak instability. A mode can be low because its atoms are heavy, so these shares needn't show which atom is held most loosely.", "At 600 K its phonons are strongly damped. Heat then also shifts their frequencies, which is left out, and can change the value by a third or more.", "A separate calculation of its harmonic spectrum, by frozen waves, found no imaginary mode at its own wavevectors."]}, "run_times": {"this_property": ["Drawing of randomly displaced supercells: 1 s on 4 vCPUs (Intel Xeon).", "r²SCAN+rVV10 single point, 60 runs: from 8 s (42 atoms, 8 k-points) to 76 s (70 atoms, 20 k-points) on 16 vCPUs, summing to 19 min.", "r²SCAN DFPT permittivity and Born charges with their ground state (14 atoms, 98 k-points, 242-point k-mesh for the density and further k-points of its own for the field's response): 2.2 min on 16 vCPUs (AMD EPYC).", "phono3py and FourPhonon, phonon Boltzmann transport with three-phonon scattering and randomly sampled four-phonon processes, after a fit of force constants to given forces (14 atoms, 507 three-phonon q-points): 1.9 min on 16 vCPUs (Intel Xeon).", "Together these used 6.3 vCPU-hours."]}}